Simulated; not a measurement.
{"formula": "La2MnTiO6", "space_group": "P2_1/c", "property": "dielectric response", "method": {"name": "r²SCAN+U (U = 1.7 eV on Mn and 1.4 eV on Ti) finite displacements for the vibrations and the Born charges, by forces and Berry phases, and HSE06 perturbation theory for the electronic permittivity, at 0 K, in its magnetic order", "program": "dft", "known_error": "In our tests of this method on magnetic insulators in which HSE06 gave a value, most of them with a U, the electronic permittivity was typically 5% from the measured one (12 crystals, whose mean errors reached 10%), and the static one typically 7% (15, many measured at room temperature, whose mean errors reached 21%)."}, "notes": ["Perturbation theory here doesn't take r²SCAN with spin, so the electronic permittivity is HSE06's, on the same structure.", "The indices and the reflectance, at normal incidence, hold well below the gap and above the vibrations, and the polarisability is by Clausius and Mossotti's relation. A single permittivity is a mean over directions, and the single index and the reflectance follow from the mean electronic permittivity. The principal indices are listed lowest first, and the birefringence is their spread.", "Tensors have x along a and y in the plane of a and b, and a Born tensor is that of the atom at its site's listed position, with a row for each direction of the field. An element's sites are numbered in the structure's order.", "The listed frequencies are harmonic, at Γ and transverse, with each degenerate set given once. Stability away from Γ wasn't calculated.", "The remaining notes are on the crystal's structure and ground state.", "In our tests on oxides of divalent Mn or Ni, the gap in r²SCAN with a U was mostly too narrow, by up to 1.8 eV.", "r²SCAN+U can choose the wrong magnetic order, or give one to a crystal that really has none."], "structure": {"cell": {"a": 5.606, "b": 5.723, "c": 9.736, "beta": 125.04}, "sites": [["La", "4e", 0.259, 0.0447, 0.7492], ["Mn", "2a", 0, 0, 0], ["Ti", "2d", 0.5, 0, 0.5], ["O", "4e", 0.1718, 0.0281, 0.2621], ["O", "4e", 0.2644, 0.6944, 0.0457], ["O", "4e", 0.3576, 0.2181, 0.0502]], "relaxed_in": "r²SCAN+U (U = 1.7 eV on Mn and 1.4 eV on Ti)", "starting_structure": "a calculated one from the Materials Project"}, "values": {"static_permittivity": 35.3, "electronic_permittivity": 4.81, "ionic_permittivity": 30.5, "refractive_index": 2.19, "principal_refractive_indices": [2.178, 2.195, 2.207], "birefringence": 0.029, "reflectance_below_the_gap": 0.14, "electronic_polarisability_Å3_per_formula_unit": 17.1, "static_permittivity_tensor": [[35.6, 0, -0.4], [0, 34.8, 0], [-0.4, 0, 35.6]], "electronic_permittivity_tensor": [[4.86, 0, -0.03], [0, 4.82, 0], [-0.03, 0, 4.75]], "born_charges_e": [{"site": "La", "mean": 4.27, "tensor": [[4.46, -0.33, -0.16], [-0.18, 4.26, 0.01], [0.1, 0.18, 4.08]]}, {"site": "Mn", "mean": 2.61, "tensor": [[2.6, -0.14, 0.2], [0.06, 2.63, 0.07], [-0.1, 0.07, 2.6]]}, {"site": "Ti", "mean": 5.52, "tensor": [[5.56, -0.02, 0.17], [-0.35, 5.46, -0.24], [-0.4, 0.01, 5.53]]}, {"site": "O1", "mean": -2.79, "tensor": [[-2.7, -0.28, -0.46], [-0.28, -2.23, 0.19], [-0.41, 0.18, -3.45]]}, {"site": "O2", "mean": -2.76, "tensor": [[-3.2, 0.53, 0.22], [0.49, -2.73, -0.08], [0.3, 0, -2.34]]}, {"site": "O3", "mean": -2.78, "tensor": [[-2.64, -0.53, 0.21], [-0.56, -3.35, 0.43], [0.26, 0.46, -2.36]]}], "infrared_active_frequencies_cm-1": [84, 98, 99, 143, 154, 155, 159, 163, 178, 203, 211, 217, 223, 234, 237, 279, 280, 287, 303, 321, 342, 353, 355, 366, 408, 442, 448, 465, 477, 488, 491, 511, 540], "permittivity_that_each_adds": [0.0, 0.14, 0.45, 5.75, 2.05, 0.0, 2.71, 3.85, 0.67, 2.42, 3.09, 0.39, 1.28, 0.99, 0.75, 0.02, 0.68, 0.0, 0.27, 0.02, 1.05, 1.04, 1.3, 0.68, 0.19, 0.01, 0.03, 0.0, 0.17, 0.07, 0.27, 0.16, 0.0], "other_optical_frequencies_cm-1": [97, 104, 123, 129, 144, 158, 169, 192, 206, 244, 284, 313, 348, 372, 414, 419, 422, 439, 443, 453, 501, 588, 661, 672], "highest_polar_longitudinal_frequency_cm-1": 666}, "ground_state": {"method": "r²SCAN+U", "program": "dft", "energy_above_hull_meV_per_atom": 0, "magnetic_order": "antiferromagnetic"}, "notes_on_the_results": {"notes": ["Of the 30.5 that the ions add to the mean permittivity, 5.75 comes from the vibration at 143 cm⁻¹ (kinetic energy 61% O and 27% La), 3.85 from that at 163 cm⁻¹ (38% La, 32% O, 20% Mn and 10% Ti) and 3.09 from that at 211 cm⁻¹ (65% Mn and 32% O). The lowest vibration that adds 0.1 or more is at 98 cm⁻¹ (82% La), and adds 0.14. The polar vibrations' mean frequency, weighted by what each adds and taken over inverse squares, is 180 cm⁻¹.", "The lowest optical vibration's kinetic energy is 89% La, and the highest one's 100% O.", "The structure's symmetry forbids piezoelectricity.", "For comparison, the crystal was relaxed again and calculated wholly in PBEsol, with a U of 3.9 eV on Mn. Its volume there is 1.6% smaller. Its gap on the k-mesh is then 2.16 eV. That gives a mean electronic permittivity of 5.72 and a static one of 38.3, with the lowest vibration at 82 cm⁻¹. That relaxation, and any run in PBEsol with phonons or Berry phases, count in this record's times, but not in its values."]}, "run_times": {"this_property": ["r²SCAN+U finite-difference Γ-point phonons with their ground state (40 atoms, 32 k-points, spin-polarised): 22 min on 16 vCPUs (AMD EPYC).", "r²SCAN+U single point with Berry-phase polarisation, 31 runs (40 atoms, 45 k-points, spin-polarised): 37 s to 1.8 min each on 16 vCPUs, summing to 37 min.", "HSE06 single point (40 atoms, 12 k-points, spin-polarised): 60 s on 16 vCPUs (AMD EPYC).", "HSE06 DFPT permittivity and Born charges with their ground state (40 atoms, 12 k-points, spin-polarised): 27 min on 32 vCPUs (AMD EPYC).", "PBEsol+U single point (40 atoms, 16 k-points, spin-polarised): 30 s on 4 vCPUs (AMD EPYC).", "PBEsol+U single point (40 atoms, 80 k-points, spin-polarised): 27 s on 16 vCPUs (AMD EPYC).", "PBEsol+U relaxation (40 atoms, 16 k-points, spin-polarised, 5 steps): 23 s on 16 vCPUs (AMD EPYC).", "PBEsol+U single point with band energies, 2 runs (40 atoms, 80 k-points, spin-polarised): 36 s (bands at 12 k-points) and 61 s (bands at 61 k-points) on 16 vCPUs (AMD EPYC).", "PBEsol+U DFPT Γ-point phonons, permittivity and Born charges with their ground state (40 atoms, 32 k-points, further k-points of its own for the field's response, spin-polarised): 7.9 min on 16 vCPUs (AMD EPYC).", "Together these used 33 vCPU-hours."]}}